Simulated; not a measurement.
{"formula": "K4CuAuSb2", "space_group": "C2/m", "property": "orbital make-up of the electronic states", "method": {"name": "r²SCAN+rVV10, with Löwdin's projections of the states", "program": "our DFT code", "known_error": "In our tests on 61 crystals, our DFT code and VASP agreed within 0.05 eV on a centre and 1 point on a share nine times in ten, but another choice of orbitals often changes a share by 10 to 60% of itself, and typically moves a centre by 0.1 eV, or by 0.3 for an early metal's d and 0.7 for a metal's p."}, "notes": ["Our DFT code projects the states on free atoms' orbitals, made orthogonal by Löwdin's method, and our own script averages over energy, so counts and shares are approximate.", "A shell's centre is the mean energy of the middle 80% of its filled states, over all its element's atoms, and its marks are the means around their 10% and 90% points. Its count includes its share of the bonds, so a formally empty shell has one too.", "Energies are from the valence-band top, and states are counted down to −12 eV, or −17 for K 3p, Sb 5s and Sb 5p. A shell may have gaps between its marks, so its centre is a mean and needn't be a level. Weight in a distant band can pull a mark far out, and the centre too.", "The shares of the highest filled and the lowest empty state are means over any states that are degenerate with them. Those within 0.3 eV can differ, since a flatter band nearby can outweigh that state.", "These states are calculated without spin–orbit coupling, which would split Au 5d and Sb 5p.", "The remaining notes are on the crystal's structure and ground state.", "The gap in r²SCAN+rVV10 is typically 20 to 30% too narrow, by our tests."], "caution": "Some of these results are doubtful; see the notes after them.", "values": {"filled_shells": {"K 3p": {"electrons_per_atom": 6.0, "centre_eV": -14.73, "lower_mark_eV": -14.9, "upper_mark_eV": -14.6}, "Cu 3d": {"electrons_per_atom": 9.8, "centre_eV": -1.83, "lower_mark_eV": -2.4, "upper_mark_eV": -1.2}, "Au 5d": {"electrons_per_atom": 9.8, "centre_eV": -3.76, "lower_mark_eV": -4.3, "upper_mark_eV": -2.9}, "Sb 5s": {"electrons_per_atom": 1.7, "centre_eV": -8.49, "lower_mark_eV": -9.1, "upper_mark_eV": -5.3}, "Sb 5p": {"electrons_per_atom": 4.5, "centre_eV": -1.34, "lower_mark_eV": -3.7, "upper_mark_eV": -0.3}}, "shares_within_0.3_eV_of_the_valence_band_top_percent": {"Sb 5p": 73, "Cu 3d": 11, "Au 5d": 5, "the rest": 11}, "shares_within_0.3_eV_of_the_conduction_band_bottom_percent": {"Sb 5p": 6, "Cu 3d": 1, "the rest": 93}, "shares_of_the_highest_filled_state_percent": {"Sb 5p": 77, "Cu 3d": 10, "Au 5d": 5, "the rest": 8}, "shares_of_the_lowest_empty_state_percent": {"Sb 5p": 3, "the rest": 97}}, "structure": {"cell": {"a": 7.911, "b": 10.411, "c": 6.234, "beta": 91.29}, "sites": [["K", "8j", 0.1585, 0.3302, 0.2548], ["Cu", "2a", 0, 0, 0], ["Au", "2c", 0, 0, 0.5], ["Sb", "4i", 0.2595, 0, 0.2363]], "relaxed_in": "r²SCAN+rVV10", "starting_structure": "a calculated one from the Open Quantum Materials Database"}, "ground_state": {"method": "r²SCAN+rVV10", "program": "our DFT code", "energy_above_hull_meV_per_atom": 18, "magnetic_order": "none"}, "notes_on_the_results": {"notes": ["The highest energy at which K 3p holds most of the states is −14.55 eV, and the next band begins 5.30 eV above that.", "The rest of the states lies in shells that aren't named, such as most elements' outer s, or in no orbital, as between the atoms. At the conduction-band bottom it is so large that the named shells are a poor description. Most metals' empty p shells aren't projected on, so their neighbours' counts and shares take in part of that weight."]}, "run_times": {"this_property": ["Our DFT code, r²SCAN+rVV10 single point with density of states (8 atoms, 4×4×4 k-mesh, 9×9×9 k-mesh for the density of states): 66 s on 16 vCPUs (Intel Xeon)."]}}